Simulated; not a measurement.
{"formula": "Ge2Sb2Se5", "space_group": "P-3m1", "property": "relaxed structure and formation energy", "method": {"name": "r²SCAN+rVV10", "program": "dft", "known_error": "On layered crystals in our tests, it missed measured formation enthalpies by 0.08 eV per atom and volumes by 1.9% on average. Its competing phases and elements may have used one too. Put on one zero, their energies agreed within 0.13 meV per atom in nine of ten, but about one magnetic run in fifty ended in another state."}, "notes": ["A learned potential took the relaxation's first steps, and DFT finished it. No distortion of lower symmetry was looked for, except any that an order of spins or orbitals brings, so the crystal may be unstable against one.", "The values with spin–orbit coupling rest on a further run, with no atom moved. All the others leave it out.", "The hull is built from a list of measured and predicted phases of these elements, in the same method. Most of those were relaxed by a learned potential and then loosely by DFT, which in a few left the potential's cell as it was.", "A label such as Se1 counts that element's sites, in the structure's order.", "The formation energy is relative to diamond Ge, rhombohedral Sb and trigonal Se.", "Our list of phases has no other structure of this formula, so none was compared."], "caution": "Some of these results are doubtful; see the notes after them.", "values": {"formation_energy_eV_per_atom": -0.227, "energy_above_hull_meV_per_atom": 41, "cohesive_energy_eV_per_atom": 3.25, "band_gap_eV": 0.31, "gap_is_direct": true, "least_direct_gap_eV": 0.31, "density_g_per_cm3": 5.81, "volume_Å3_per_atom": 24.87, "magnetic_order": "none", "formation_energy_with_spin_orbit_eV_per_atom": -0.221, "band_gap_with_spin_orbit_eV": 0.24, "least_direct_gap_with_spin_orbit_eV": 0.24, "dimensions_of_bonding": 2, "is_polar": false, "nearest_neighbours_Å": {"Sb–Se": 2.78, "Ge–Se": 2.79}, "neighbours": {"Ge": "6 Se (3 at 2.79 and 3 at 2.82 Å) [GeSe₆ octahedron]", "Sb": "6 Se (3 at 2.78 and 3 at 3.00 Å) [SbSe₆ octahedron, angles 84 to 92°]", "Se1": "6 Ge at 2.82 Å", "Se2": "3 Sb at 2.78 Å", "Se3": "3 Ge at 2.79 Å and 3 Sb at 3.00 Å"}, "shortest_distances_of_other_pairs_Å": {"Ge–Ge": 3.97, "Sb–Sb": 4.0}, "lowest_mixture_of_other_formulas": [{"formula": "Sb2Se3", "space_group": "Pnma", "share_of_atoms": 0.556, "formation_energy_eV_per_atom": -0.289, "structure_is_from": "the Materials Project"}, {"formula": "GeSe", "space_group": "R-3m", "share_of_atoms": 0.444, "formation_energy_eV_per_atom": -0.242, "structure_is_from": "Alexandria"}], "energy_above_that_mixture_meV_per_atom": 41}, "structure": {"cell": {"a": 3.997, "c": 16.174}, "sites": [["Ge", "2d", "1/3", "2/3", 0.0998], ["Sb", "2c", 0, 0, 0.3156], ["Se", "1a", 0, 0, 0], ["Se", "2d", "1/3", "2/3", 0.4114], ["Se", "2d", "1/3", "2/3", 0.8027]], "relaxed_in": "r²SCAN+rVV10", "before_relaxation": {"source": "a calculated one, made by putting other elements into a structure from the Materials Project or the Crystallography Open Database and relaxing it with the learned potential PET-OMat", "space_group": "P-3m1", "cell": {"a": 4.052, "c": 16.586}, "sites": [["Ge", "2d", "1/3", "2/3", 0.0983], ["Sb", "2c", 0, 0, 0.3096], ["Se", "1a", 0, 0, 0], ["Se", "2d", "1/3", "2/3", 0.4028], ["Se", "2d", "1/3", "2/3", 0.8076]]}}, "notes_on_the_results": {"notes": ["With a gap as narrow as this crystal's, r²SCAN+rVV10 can put the wrong valley lowest, as it does in Ge.", "Through its 6 Se, Ge shares edges with 9 Ge and 3 Sb, and corners with 3 Ge (Ge–Se–Ge 180°) and 3 Sb. Through its 6 Se, Sb shares edges with 3 Ge and 6 Sb, and corners with 3 Ge.", "The strongest bonds, judged by their lengths, form layers, and the shortest contact between those is Se–Se at 3.68 Å.", "The GeSe in the mixture lies 29 meV per atom below a measured form, which is in space group Pnma (COD 1528768).", "The relaxed crystal is itself among the listed phases, one from OQMD.", "No moments survive from a start with parallel spins.", "The band gap is direct, at Γ.", "Spin–orbit coupling changes the gap by at most a third, and on average narrows the direct gaps by under a third of the least one, so the bands are taken not to be inverted by it.", "In r²SCAN+rVV10, a gap as narrow as this crystal's is often half the real one, or less."]}, "run_times": {"relaxation_and_ground_state": ["r²SCAN+rVV10 single point, 4 runs (9 atoms): from 4 s (98 k-points, light settings) to 8 s (98 k-points) on 4 vCPUs (AMD EPYC), summing to 28 s.", "r²SCAN+rVV10 relaxation, 2 runs (9 atoms): 8 s (98 k-points, 7 steps) and 8 s (225 k-points, 5 steps) on 16 vCPUs (AMD EPYC).", "r²SCAN+rVV10 single point with band energies (9 atoms, 144 k-points, bands at 95 k-points): 10 s on 16 vCPUs (AMD EPYC).", "r²SCAN+rVV10 single point with band energies, 2 runs (9 atoms, 144 k-points): 9 s (bands at 4 k-points) and 11 s (bands at 20 k-points) on 4 vCPUs (AMD EPYC).", "r²SCAN+rVV10+SOC single point with band energies, 2 runs (9 atoms, 98 k-points): 9 s (bands at 8 k-points) and 10 s (with a search for the band edges over many further k-points) on 16 vCPUs (AMD EPYC).", "Together these used 15 vCPU-minutes."]}}